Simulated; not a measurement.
{"formula": "Rb2ThI4Cl2", "space_group": "C2/m", "property": "Bader charges", "method": {"name": "r²SCAN+rVV10, with Bader's analysis of the density", "program": "our DFT code", "known_error": "In our tests on over 100 crystals, our DFT code's and VASP's mean charges of an element differed by 0.01 e in the median, and by about 0.3 e at most, in perchlorates, where our DFT code's match a calculation with all the electrons."}, "notes": ["A Bader charge is not an oxidation state: in a salt it's usually smaller, and in an alloy it also counts how the atoms share the space.", "Our own script averages the atoms' charges, and gives any maximum of the density on a bond between two like atoms of a non-metal or metalloid to those atoms.", "The values leave out spin–orbit coupling.", "The remaining notes are on the crystal's structure and ground state.", "The gap of a halide in r²SCAN+rVV10 is typically 25 to 35% too narrow, by our tests.", "With spin–orbit coupling a gap in r²SCAN+rVV10 is usually too narrow, so it needn't be nearer the real one than the gap without."], "values": {"mean_charges_e": {"Rb": 0.86, "Th": 2.38, "I": -0.67, "Cl": -0.72}, "mean_basin_volumes_Å3": {"Rb": 31.1, "Th": 21.8, "I": 52.1, "Cl": 34.9}}, "structure": {"cell": {"a": 13.223, "b": 8.474, "c": 6.537, "beta": 98.54}, "sites": [["Rb", "4i", 0.3425, 0, 0.7091], ["Th", "2a", 0, 0, 0], ["I", "8j", 0.1077, 0.2618, 0.7848], ["Cl", "4i", 0.1537, 0, 0.3069]], "relaxed_in": "r²SCAN+rVV10", "starting_structure": "a calculated one from the Alexandria database"}, "ground_state": {"method": "r²SCAN+rVV10", "program": "our DFT code", "energy_above_hull_meV_per_atom": 24, "magnetic_order": "none"}, "run_times": {"this_property": ["Our DFT code, r²SCAN+rVV10 single point with Bader charges (9 atoms, 120 k-points): 9 s on 16 vCPUs (Intel Xeon)."]}}